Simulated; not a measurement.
{"subject": "Diffusion of one N adatom on bare tetragonal W₂N(001), of the β-Mo₂N type", "series": ["Adatoms on bare tetragonal W₂N(001), of the β-Mo₂N type, in which the adatom changes", "N adatoms on bare faces of compounds and semiconductors, in which the substrate changes"], "substrate": "The cell has W₆₄N₃₂ and one adatom, in 12.10 × 12.10 Å at 90°, and is 21.8 Å high. The slab was cut from the bulk crystal, with 4 atomic layers. The lowest 2 are held at the bulk's places. The best arrangements from annealing with the learned potential PET-MAD-S were at most 0.01 eV lower in DFT. Its lattice constants are r²SCAN+rVV10's. This ordered crystal is a model of the cubic phase, whose N atoms are disordered. So a structure in which the slab's atoms have moved far can count some of that gain as binding. The clean slab was relaxed in each semilocal method, also from one random shake, which found nothing lower by over 0.02 eV.", "method": {"rev-vdW-DF2": "Plane-wave PAW in the DFT code, with a cutoff of 510 eV (the middle of a smooth one), 3 × 3 k-points centred on Γ, Gaussian smearing of 0.15 eV extrapolated to zero, and a dipole correction. Sites and saddles were run without spin, unless a test of each found a lower magnetic state. Each site and saddle is converged to 0.03 eV/Å on DFT's own forces, and each saddle's DFT curvature along its path is negative or nearly zero, unless a doubt says otherwise. Forces had an SCF tolerance of 1e-6 eV an atom, which is looser than the default. Each energy had the default, and the program's search for lower electronic states. In a magnetic slab that search keeps the order of the slab's moments.", "r²SCAN+rVV10": "Converged in the same way in the same cell, with a cutoff of 510 eV. Its points began at rev-vdW-DF2's, and it had no search of its own for other sites or paths.", "RPBE": "Converged in the same way in the same cell, with a cutoff of 510 eV. Its points began at rev-vdW-DF2's, and it had no search of its own for other sites or paths.", "search": "The learned potential PET-MAD-S v1.6.0 and then PET-OMat-S v1.0.0, corrected to this case's 64 rev-vdW-DF2 points, proposed the structures. From 9 unlike places it found 5 sites and traced 16 paths between sites. Exchange with the surface's atoms isn't covered. Every energy here is DFT's, but which sites a saddle joins, and the stability of each point in other directions, rest on that corrected potential.", "left_out": "The energies have no zero-point or thermal part, and no spin–orbit coupling. The cell is neutral, and the surface has no defects but those named."}, "known_errors": ["Against 87 measured barriers on flat faces, mostly of metals, r²SCAN+rVV10's median error is 26% (0.08 eV), more often too high than too low, which misses our mark of 20%. Between cases that share an adatom or a substrate and differ by over 0.1 eV, it has the right order in 169 of 186 pairs, with a mean error of 47% of the mean difference. The measurements have errors too, and those of different laboratories sometimes differ severalfold. Only 9 of them aren't on metals (Ge(001), Si(001), TiO2(110), graphene), and there the median error is 31% (0.09 eV), or 26% in PBEsol.", "Against 26 measured adsorption energies of metal atoms, nearly all on metals, r²SCAN+rVV10's median error is 26% (0.53 eV; always guessing the measured median gives 15%), and it binds too strongly in 21. That misses our mark of 10%.", "A harder search from other starts, begun on another potential, was made for 19 random cases of this sort (4 slower ones, on the less symmetric faces above all, had not ended, and may do worse). It changed 1 of 18 barriers by over 0.03 eV (+0.12 eV), and 3 more had a value in only one of the searches. Rearranged structures are only met by chance, and it met one over 0.1 eV below the usual search's lowest in 4 of those cases. In one its lowest site was 0.1 eV (3%) lower.", "Thicker or wider slabs of this sort weren't tried with an adatom."], "meanings": "An adsorption energy is from the clean slab and the free atom, and is negative where the atom binds. A barrier for hopping is the highest saddle on the lowest route that was found from the adatom's lowest site to a copy of it, less that site's energy. A structure counts as rearranged, and not as a site, if an atom of the slab has left its place, or if the adatom lies over 2 Å below where it would touch the slab from above (by covalent radii).", "doubts": ["Some of these results are doubtful; see the notes after them."], "energies_eV": {"barrier for hopping, in the easiest direction": {"rev-vdW-DF2": 0.742, "r²SCAN+rVV10": 0.674, "RPBE": 0.551}, "barrier for hopping, in any other direction": {"rev-vdW-DF2": 1.12, "r²SCAN+rVV10": 1.115, "RPBE": 0.876}, "adsorption energy": {"rev-vdW-DF2": -6.087, "r²SCAN+rVV10": -5.871, "RPBE": -5.548}, "adsorption energy in the rearranged structure": {"rev-vdW-DF2": -6.164}}, "agreement_between_methods": ["The barrier for hopping spans 0.191 eV among these 3 methods, or 29% of their mean size.", "The adsorption energy spans 0.539 eV among these 3 methods, or 9% of their mean size.", "They agree on the sign of each energy that more than one of them gives."], "rates_per_second": {"about": "At 25, 100, 250 and 400 °C, for crossing one copy of that saddle from the site that its barrier counts from, by transition-state theory with no tunnelling or recrossing. Every method takes rev-vdW-DF2's prefactors, which treat the adatom alone, on a held slab, as a quantum harmonic oscillator. The prefactors haven't been checked against measurements, and an error of 0.1 eV in a barrier changes a rate 49-fold at 25 °C and 5.6-fold at 400 °C.", "hopping, in the easiest direction": {"prefactor": "8.2e12, 9.0e12, 9.8e12, 1.0e13 (from vibrations of 8.5, 11.0 and 15.5 THz at the site, and 4.8 and 27.4 THz across the saddle)", "rev-vdW-DF2": "2.4e0, 8.5e2, 7.0e5, 2.8e7", "r²SCAN+rVV10": "3.3e1, 7.1e3, 3.2e6, 9.2e7", "RPBE": "4.0e3, 3.2e5, 4.8e7, 7.7e8", "fastest_over_slowest": "1.7e3, 3.8e2, 69, 27"}, "hopping, in any other direction": {"prefactor": "7.6e12, 8.3e12, 9.1e12, 9.5e12 (from vibrations of 8.5, 11.0 and 15.5 THz at the site, and 5.1 and 27.6 THz across the saddle)", "rev-vdW-DF2": "8.9e-7, 6.2e-3, 1.5e2, 3.9e4", "r²SCAN+rVV10": "1.1e-6, 7.3e-3, 1.7e2, 4.3e4", "RPBE": "1.2e-2, 1.2e1, 3.3e4, 2.6e6", "fastest_over_slowest": "1.3e4, 2.0e3, 2.2e2, 67"}}, "routes_in_rev-vdW-DF2": {"barrier for hopping, in the easiest direction": "On the corrected potential the route has 2 moves, of 2.4 and 2.5 Å, and advances by (-3.0, 3.0) Å.", "barrier for hopping, in any other direction": "On the corrected potential the route has 2 moves, of 0.8 and 3.5 Å, and advances by (-3.0, -3.0) Å."}, "sites_and_saddles_in_rev-vdW-DF2": {"lowest site": {"nearest_neighbours_A": "1 W at 1.99, 1 W at 2.16, 1 W at 2.17", "height_over_the_clean_slab's_outermost_atom_A": 0.76, "most_displaced_atom_of_the_slab": "W, by 0.27 Å", "adatom's_Bader_charge_e": -1.24, "adatom's_Hirshfeld_moment_muB": 0.0, "change_in_the_work_function_eV": 0.06, "atoms_around_the_adatom_A": "N 0.00 0.00 0.00; W 1.19 1.19 -1.07; W 1.01 -1.64 -0.99; W -1.64 1.01 -0.99; W -1.82 -1.81 -1.14; N 2.80 -0.30 -0.80; N -0.30 2.80 -0.80; W -0.32 -0.32 -2.90; N -0.32 -3.34 -0.76; N -3.34 -0.32 -0.76; N 1.25 -1.80 -3.03; N -1.80 1.25 -3.03; W 2.75 -0.28 -2.98; W -0.29 2.75 -2.98"}, "saddle of the hop in the easiest direction": {"energy_over_the_lowest_site_eV": 0.742, "nearest_neighbours_A": "1 W at 1.74", "height_over_the_clean_slab's_outermost_atom_A": 1.6, "most_displaced_atom_of_the_slab": "W, by 0.43 Å", "adatom's_Bader_charge_e": -0.97, "adatom's_Hirshfeld_moment_muB": 0.0, "change_in_the_work_function_eV": 0.32, "adatom's_rough_share_of_the_motion_along_the_path": 0.91, "atoms_around_the_adatom_A": "N 0.00 0.00 0.00; W 0.76 -0.40 -1.51; N -0.58 -2.13 -1.82; W -2.04 -0.56 -1.94; N 2.48 0.96 -1.74; W 0.97 2.48 -1.97; W -2.10 2.48 -1.87; W -0.55 0.93 -3.60; N 0.96 -0.57 -3.88; N -3.60 0.94 -1.59; W 0.93 -3.57 -1.98"}, "saddle of the hop in another direction": {"energy_over_the_lowest_site_eV": 1.12, "nearest_neighbours_A": "1 W at 1.72", "height_over_the_clean_slab's_outermost_atom_A": 1.69, "most_displaced_atom_of_the_slab": "W, by 0.43 Å", "adatom's_Bader_charge_e": -0.9, "adatom's_Hirshfeld_moment_muB": 0.0, "change_in_the_work_function_eV": 0.35, "adatom's_rough_share_of_the_motion_along_the_path": 0.94, "atoms_around_the_adatom_A": "N 0.00 0.00 0.00; W -0.40 -0.40 -1.63; N -2.05 1.08 -1.80; N 1.08 -2.05 -1.80; W -0.47 2.56 -1.96; W 2.56 -0.47 -1.96; W 1.08 1.08 -3.72; W -3.50 -0.50 -1.96; W -0.50 -3.50 -1.96; W 2.57 2.57 -2.05"}, "other site 1": {"energy_over_the_lowest_site_eV": 0.699, "nearest_neighbours_A": "1 W at 1.71", "height_over_the_clean_slab's_outermost_atom_A": 1.86, "most_displaced_atom_of_the_slab": "W, by 0.41 Å", "adatom's_Bader_charge_e": -0.9, "adatom's_Hirshfeld_moment_muB": 0.0, "change_in_the_work_function_eV": 0.42, "atoms_around_the_adatom_A": "N 0.00 0.00 0.00; W -0.01 0.01 -1.71; N 1.54 1.56 -2.06; N -1.56 -1.54 -2.06; W 3.00 0.04 -2.23; W -0.04 -3.00 -2.23; W 0.02 3.03 -2.24; W -3.03 -0.02 -2.24; N -0.01 0.01 -4.15"}, "other site 2": {"energy_over_the_lowest_site_eV": 1.102, "nearest_neighbours_A": "1 W at 1.71", "height_over_the_clean_slab's_outermost_atom_A": 1.84, "most_displaced_atom_of_the_slab": "W, by 0.49 Å", "adatom's_Bader_charge_e": -0.87, "adatom's_Hirshfeld_moment_muB": 0.0, "change_in_the_work_function_eV": 0.4, "atoms_around_the_adatom_A": "N 0.00 0.00 0.00; W 0.00 0.00 -1.71; N 1.57 -1.57 -1.94; N -1.57 1.57 -1.94; W -0.01 -3.02 -2.12; W -3.02 -0.01 -2.12; W 3.03 0.01 -2.12; W 0.01 3.03 -2.12"}, "rearranged structure": {"energy_over_the_lowest_site_eV": -0.077, "nearest_neighbours_A": "1 W at 1.87, 1 W at 1.90", "height_over_the_clean_slab's_outermost_atom_A": 1.0, "most_displaced_atom_of_the_slab": "N, by 1.82 Å, with its neighbours 1 W at 1.87, 1 W at 1.90 Å", "adatom's_Bader_charge_e": -1.15, "adatom's_Hirshfeld_moment_muB": 0.0, "change_in_the_work_function_eV": 0.23, "atoms_around_the_adatom_A": "N 0.00 0.00 0.00; W 0.18 1.45 -1.16; W 0.07 -1.40 -1.28; N -3.05 0.06 0.00; W 1.49 0.01 -3.05; W -1.52 0.03 -3.15; N 1.51 -3.02 -1.03; N 1.53 3.11 -1.03; N -0.02 1.55 -3.27; W 3.06 -1.51 -1.29; W -3.13 1.46 -1.28; W 3.05 1.57 -1.40; W -3.23 -1.39 -1.16"}}, "clean_surface": {"work_function_eV": {"rev-vdW-DF2": 4.22, "r²SCAN+rVV10": 3.87, "RPBE": 3.7}, "top_layer's_d_band_centre_from_the_Fermi_level_eV": {"rev-vdW-DF2": {"W": -0.22}}, "largest_Hirshfeld_moment_of_an_atom_muB": {"rev-vdW-DF2": 0.0, "r²SCAN+rVV10": 0.42, "RPBE": 0.0}}, "free_atom": {"moment_muB": {"rev-vdW-DF2": 3.0, "r²SCAN+rVV10": 3.0, "RPBE": 3.0}}, "notes_on_the_results": {"doubts": ["The search met a structure in which the atom has gone beneath the surface, or displaced or reacted with its atoms, and which is 0.08 eV lower in rev-vdW-DF2. So any barriers are those of a metastable adatom, and the barrier to that structure, which wasn't calculated, may be lower.", "The clean slab is magnetic in r²SCAN+rVV10 (up to 0.42 μB on an atom), but not in rev-vdW-DF2 and RPBE. That magnetism may be an error of the functional, which its values then carry."]}, "run_times": ["r²SCAN+rVV10 relaxation of a clean slab (96 atoms): 4,241 s on 16 vCPUs (AMD EPYC).", "rev-vdW-DF2 relaxation of a clean slab, 2 runs (96 atoms): 83 to 609 s each on 16 vCPUs (AMD EPYC).", "search for sites and paths on the learned potential PET-MAD-S v1.6.0 (97 atoms): 339 s on 8 vCPUs (AMD EPYC).", "rev-vdW-DF2 single points that steer the search in the DFT code, 5 runs (97 atoms): 52 to 253 s each on 16 vCPUs (AMD EPYC).", "search for sites and paths on the learned potential PET-OMat-S v1.0.0, corrected to the DFT points so far, 7 runs (97 atoms): 281 to 580 s each on 8 vCPUs (AMD EPYC, Intel Xeon).", "rev-vdW-DF2 points that settle a minimum, and its search for lower states, in the DFT code, 5 runs (97 atoms): 471 to 715 s each on 16 vCPUs (AMD EPYC).", "rev-vdW-DF2 points that settle a saddle, and its search for lower states, in the DFT code, 4 runs (97 atoms): 491 to 803 s each on 16 vCPUs (AMD EPYC).", "rev-vdW-DF2 single point of a clean slab, with the search for lower states, in the DFT code (96 atoms): 494 s on 16 vCPUs (AMD EPYC).", "rev-vdW-DF2 states of a free atom in the DFT code (1 atoms): 34 s on 8 vCPUs (AMD EPYC).", "rev-vdW-DF2 single points for the adatom's vibrations in the DFT code, 3 runs (97 atoms): 264 to 309 s each on 16 vCPUs (AMD EPYC).", "r²SCAN+rVV10 single point of a clean slab, with the search for lower states, in the DFT code (96 atoms): 2,862 s on 16 vCPUs (AMD EPYC).", "r²SCAN+rVV10 states of a free atom in the DFT code (1 atoms): 41 s on 8 vCPUs (AMD EPYC).", "r²SCAN+rVV10 points that settle a minimum, and its search for lower states, in the DFT code (97 atoms): 2,525 s on 32 vCPUs (AMD EPYC).", "r²SCAN+rVV10 points that settle a saddle, and its search for lower states, in the DFT code, 2 runs (97 atoms): 1,526 to 3,465 s each on 32 vCPUs (AMD EPYC, Intel Xeon).", "RPBE relaxation of a clean slab, 2 runs (96 atoms): 103 to 472 s each on 16 vCPUs (AMD EPYC).", "RPBE single point of a clean slab, with the search for lower states, in the DFT code (96 atoms): 574 s on 16 vCPUs (AMD EPYC).", "RPBE states of a free atom in the DFT code (1 atoms): 16 s on 8 vCPUs (AMD EPYC).", "RPBE points that settle a minimum, and its search for lower states, in the DFT code (97 atoms): 587 s on 16 vCPUs (AMD EPYC).", "RPBE points that settle a saddle, and its search for lower states, in the DFT code, 2 runs (97 atoms): 628 to 666 s each on 16 vCPUs (AMD EPYC)."]}